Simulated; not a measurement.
{"formula": "La2Pd2Pt4Si", "space_group": "I4/mmm", "property": "relaxed structure and formation energy", "method": {"name": "r²SCAN", "program": "our DFT code", "known_error": "On alloys and other crystals with few anions or none in our tests, it missed measured formation enthalpies by 0.05 eV per atom and volumes by 1.5% on average. Its competing phases and elements may have used any of our builds. Put on one zero, their energies agreed within 0.13 meV per atom in nine of ten, but about one magnetic run in fifty ended in another state."}, "notes": ["A learned potential took the relaxation's first steps, and DFT finished it. No distortion of lower symmetry was looked for, except any that an order of spins or orbitals brings, so the crystal may be unstable against one.", "The values with spin–orbit coupling rest on a further run, with no atom moved. All the others leave it out. In our tests on six compounds, our DFT code and VASP differed by 0.01 eV per atom on average in the coupling's effect on the formation energy.", "The hull is built from a list of measured and predicted phases of these elements, in the same method. Most of those were relaxed by a learned potential and then loosely by DFT, which in a few left the potential's cell as it was.", "In our tests the cohesive energies of 22 transition metals missed by 0.4 eV per atom on average, and a compound carries its elements' errors in proportion.", "The states at the Fermi level are averaged over about 0.1 eV.", "The formation energy is relative to double hcp La, fcc Pd (ferromagnetic in r²SCAN, unlike the real metal; the moments lower that metal by about 10 meV per Pd atom), fcc Pt and diamond Si.", "Our list of phases has no other structure of this formula, so none was compared."], "structure": {"cell": {"a": 6.228, "c": 8.787}, "sites": [["La", "4d", 0, 0.5, 0.25], ["Pd", "4e", 0, 0, 0.2747], ["Pt", "8h", 0.269, 0.269, 0], ["Si", "2a", 0, 0, 0]], "relaxed_in": "r²SCAN", "before_relaxation": {"source": "a calculated one from the Alexandria database", "space_group": "I4/mmm", "cell": {"a": 6.275, "c": 8.795}, "sites": [["La", "4d", 0, 0.5, 0.25], ["Pd", "4e", 0, 0, 0.2746], ["Pt", "8h", 0.2684, 0.2684, 0], ["Si", "2a", 0, 0, 0]]}}, "values": {"formation_energy_eV_per_atom": -1.006, "energy_above_hull_meV_per_atom": 51, "cohesive_energy_eV_per_atom": 5.83, "band_gap_eV": 0.0, "states_at_fermi_level_per_eV_per_atom": 0.41, "unenhanced_sommerfeld_coefficient_mJ_per_K2_per_mol_of_atoms": 0.98, "density_g_per_cm3": 12.66, "volume_Å3_per_atom": 18.93, "magnetic_order": "none", "formation_energy_with_spin_orbit_eV_per_atom": -0.966, "band_gap_with_spin_orbit_eV": 0.0, "states_at_fermi_level_with_spin_orbit_per_eV_per_atom": 0.46, "dimensions_of_bonding": 3, "is_polar": false, "nearest_neighbours_Å": {"Pt–Si": 2.37, "Pd–Si": 2.41, "La–Pt": 3.11}, "neighbours": {"La": "8 Pt at 3.11 Å and 4 Pd at 3.12 Å [cuboctahedron]", "Pd": "1 Si at 2.41 Å, 4 Pt at 2.84 Å and 4 La at 3.12 Å", "Pt": "1 Si at 2.37 Å, 2 Pd at 2.84 Å, 2 Pt at 2.88 Å and 4 La at 3.11 Å", "Si": "4 Pt at 2.37 Å and 2 Pd at 2.41 Å"}, "shortest_distances_of_other_pairs_Å": {"La–Si": 3.81, "Pd–Pd": 3.96}, "lowest_mixture_of_other_formulas": [{"formula": "LaPt3Si", "space_group": "P4mm", "share_of_atoms": 0.39, "formation_energy_eV_per_atom": -1.175, "structure_is_from": "the Materials Project"}, {"formula": "La4Pd12Si", "space_group": "Im-3m", "share_of_atoms": 0.315, "formation_energy_eV_per_atom": -0.882, "structure_is_by_analogy": true}, {"formula": "La2Pt8Si", "space_group": "Amm2", "share_of_atoms": 0.161, "formation_energy_eV_per_atom": -1.033, "structure_is_from": "OQMD"}, {"formula": "La7Pt16", "space_group": "I-42m", "share_of_atoms": 0.135, "formation_energy_eV_per_atom": -1.148, "structure_is_by_analogy": true}], "energy_above_that_mixture_meV_per_atom": 51}, "notes_on_the_results": {"notes": ["No lower state came from starting with parallel spins."]}, "run_times": {"relaxation_and_ground_state": ["The learned potential PET-MAD, first guess at the structure, which DFT may not use (9 atoms): 11 s on 4 vCPUs (AMD EPYC).", "Our DFT code, r²SCAN single point, 5 runs (9 atoms): from 10 s (192 k-points, light settings) to 18 s (8×8×8 k-mesh) on 4 vCPUs (AMD EPYC), summing to 68 s.", "Our DFT code, r²SCAN relaxation (9 atoms, 6×6×6 k-mesh, 5 steps): 16 s on 4 vCPUs (AMD EPYC).", "Our DFT code, r²SCAN single point with band energies (9 atoms, 7×7×7 k-mesh, bands at 145 k-points): 10 s on 16 vCPUs (AMD EPYC).", "Our DFT code, r²SCAN single point with density of states (9 atoms, 5×5×5 k-mesh, 10×10×10 k-mesh for the density of states): 16 s on 4 vCPUs (AMD EPYC).", "Our DFT code, r²SCAN+SOC single point with density of states (9 atoms, 5×5×5 k-mesh, 10×10×10 k-mesh for the density of states): 19 s on 16 vCPUs (AMD EPYC).", "Together these used 15 vCPU-minutes."]}}